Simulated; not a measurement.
{"formula": "CsRbGeOSe2", "space_group": "P-1", "property": "spin–orbit splittings at the band edges", "method": {"name": "r²SCAN with spin–orbit coupling", "program": "dft", "known_error": "In our tests on 11 semiconductors with no atom heavier than tellurium, r²SCAN's split-off energies were typically 5% under the measured ones (in Carrier and Wei, arXiv:cond-mat/0403409), while its gaps are usually too narrow, and its spin splittings have had only one test against measurement (Sakano et al., arXiv:1205.3005)."}, "notes": ["The bands, and so the gap, were made self-consistent with spin–orbit coupling, with no atom moved.", "The crystal has an inversion, which with time reversal keeps every level twofold, so no band's spins are split.", "Coordinates of k are in the reciprocal axes of the conventional cell.", "The remaining notes are on the crystal's structure and ground state.", "The gap in r²SCAN+rVV10 is typically 20 to 30% too narrow, by our tests."], "caution": "The crystal's structure or ground state is in some doubt; see the notes after the results.", "structure": {"cell": {"a": 7.309, "b": 7.435, "c": 7.407, "alpha": 83.69, "beta": 79.45, "gamma": 74.28}, "sites": [["Cs", "2i", 0.1202, 0.1986, 0.1783], ["Rb", "2i", 0.3466, 0.6125, 0.3193], ["Ge", "2i", 0.3684, 0.03, 0.6527], ["O", "2i", 0.3854, 0.9438, 0.4254], ["Se", "2i", 0.1534, 0.3179, 0.6766], ["Se", "2i", 0.3623, 0.7952, 0.8786]], "relaxed_in": "r²SCAN+rVV10", "starting_structure": "a calculated one from the Open Quantum Materials Database"}, "values": {"r²SCAN_gap_without_the_coupling_eV": 2.76, "r²SCAN_gap_with_the_coupling_eV": 2.71, "valence_top_at": "zone-boundary point k = (0, 0.5, 0)", "conduction_bottom_at": "Γ", "valence_spin_splitting_meV": 0, "valence_spin_splitting_coefficient_α_eV_Å": 0, "conduction_spin_splitting_meV": 0, "conduction_spin_splitting_coefficient_α_eV_Å": 0}, "ground_state": {"method": "r²SCAN+rVV10", "program": "dft", "energy_above_hull_meV_per_atom": 1, "magnetic_order": "none"}, "notes_on_the_results": {"notes": ["Without the coupling, neither edge is a threefold level that lies clear of the other bands, so no split-off energy is given.", "The remaining notes are on the crystal's structure and ground state.", "The crystal's relaxation moved far from the starting structure."]}, "run_times": {"this_property": ["r²SCAN single point (12 atoms, 36 k-points): 19 s on 4 vCPUs (Intel Xeon).", "r²SCAN single point (12 atoms, 120 k-points): 33 s on 16 vCPUs (Intel Xeon).", "r²SCAN single point with band energies, 2 runs (12 atoms, 36 k-points): 9 s (bands at 36 k-points) and 31 s (bands at 130 k-points) on 16 vCPUs (Intel Xeon).", "r²SCAN+SOC single point with band energies (12 atoms, 36 k-points, with a search for the band edges over many further k-points): 33 s on 16 vCPUs (Intel Xeon).", "Together these used 30 vCPU-minutes."]}}